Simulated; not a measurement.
{"formula": "Pt9AgIn2", "space_group": "P4/mmm", "property": "plasma frequency and Fermi velocity", "method": {"name": "r²SCAN", "program": "The DFT code and BoltzTraP2 26.3.1", "known_error": "In our tests on 28 metals, its plasma frequencies missed the measured ones by 13% in the median and were mostly too high, most of all in the magnets Fe and FeSn, at 1.7 and 2.6 times the measured."}, "notes": ["BoltzTraP2 interpolated the bands from 693 irreducible k-points. The sums over the Fermi surface are at 300 K, without spin–orbit coupling. The plasma frequency is Drude's, unscreened. All electrons are taken to have one mean free path λ, which isn't calculated. Correlations that make electrons heavier are left out."], "values": {"plasma_frequency_eV": 4.63, "rms_fermi_velocity_1e5_m_per_s": 3.58, "resistivity_times_mean_free_path_1e-16_ohm_m2": 9.13, "lowest_plasma_frequency_eV": 4.25, "highest_plasma_frequency_eV": 4.82, "resistivity_times_mean_free_path_along_best_axis_1e-16_ohm_m2": 8.58, "resistivity_times_mean_free_path_along_worst_axis_1e-16_ohm_m2": 10.5}, "structure": {"cell": {"a": 4.011, "c": 11.938}, "sites": [["Pt", "1a", 0, 0, 0], ["Pt", "2e", 0, 0.5, 0.5], ["Pt", "2g", 0, 0, 0.3328], ["Pt", "4i", 0, 0.5, 0.1653], ["Ag", "1c", 0.5, 0.5, 0], ["In", "2h", 0.5, 0.5, 0.331]], "relaxed_in": "r²SCAN", "starting_structure": "a calculated one from the Alexandria database"}, "ground_state": {"method": "r²SCAN", "program": "dft", "energy_above_hull_meV_per_atom": 31, "magnetic_order": "none"}, "notes_on_the_results": {"notes": ["The plasma frequency is 4.82 eV in the ab plane and 4.25 along c, with a root mean square of 4.63. On their own k-mesh, these sums have 1.03 states per eV and atom at the Fermi level.", "The resistivity times λ is 8.58 × 10⁻¹⁶ Ω m² in the ab plane and 10.5 along c, with a harmonic mean of 9.13."]}, "run_times": {"this_property": ["r²SCAN single point with band energies (12 atoms, 256 k-points, bands at 50 k-points): 44 s on 4 vCPUs (Intel Xeon).", "r²SCAN single point with band energies, 6 runs (12 atoms, 256 k-points): from 11 s (bands at 115 k-points) to 40 s (bands at 320 k-points) on 16 vCPUs, summing to 2.3 min.", "BoltzTraP2, band interpolation and Boltzmann transport, 4 runs (12 atoms): from 8 s (10 bands, 50 irreducible k-points) to 13 s (11 bands, 693 irreducible k-points) on 4 vCPUs (AMD EPYC), summing to 41 s.", "Together these used 43 vCPU-minutes."]}}